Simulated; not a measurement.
{"material": "Si₀.₁₅₆₂₅Ge₀.₈₄₃₇₅/Si₀.₄₆₈₇₅Ge₀.₅₃₁₂₅ on Si₀.₁₅₆₂₅Ge₀.₈₄₃₇₅(001)", "family": "junctions of silicon, germanium and tin", "design": {"substrate": "Si0.15625Ge0.84375", "face": "001", "first": "Si0.15625Ge0.84375", "second": "Si0.46875Ge0.53125"}, "junction": "Si₀.₁₅₆₂₅Ge₀.₈₄₃₇₅/Si₀.₄₆₈₇₅Ge₀.₅₃₁₂₅ on Si₀.₁₅₆₂₅Ge₀.₈₄₃₇₅(001)", "substrate": "Si0.15625Ge0.84375", "face": "001", "method": "VASP. Each layer is strained to the substrate's lattice and relaxed in r²SCAN+rVV10. Its band edges are HSE06's, plus the shift that spin–orbit coupling gives the valence edge in r²SCAN. A superlattice of the two, relaxed in r²SCAN, lines them up. An alloy's conduction edge is the centre of its lowest unfolded valley. Its valence edge comes from the centre of its cell's three top levels, split again by the standard three-band formula, with its parents' calculated splitting under this strain and the cell's own strength of spin–orbit coupling.", "check_against_measurements": {"summary": "Against 19 measured junctions on (001), the barrier for holes missed by 0.10 eV on average, which passed narrowly. Most were measured by only one laboratory each, 17 have pure silicon as one side, and only three differ in tin, by up to 10%. The four barriers for electrons all join silicon to alloys with at most 35% germanium, so those in germanium-rich or tin alloys are unchecked, as are junctions of germanium with its tin alloys, the (110) face and the gaps.", "properties": {"barrier for holes": {"bar": "met", "least_change_taken_as_resolved": "0.2 eV"}, "barrier for electrons": {"bar": "missed, with only four measured junctions against the six needed, though those were 0.05 eV off on average", "least_change_taken_as_resolved": "0.2 eV"}}}, "limits": "The atoms are at rest and the interfaces abrupt. Each layer is taken as coherent and uniform, whether or not it could be grown so. This method's gaps are mostly too small, by up to about 0.3 eV in cubic III–V compounds, 0.5 in cubic II–VI ones and 0.9 in ZnO, so it can close a narrow gap that is really open. Against the centre of the top levels in cells of 256 atoms, in r²SCAN without spin–orbit coupling, an alloy's valence edge was mostly within 0.04 eV, but up to 0.12 too low in alloys of very unlike anions, whose highest, partly localised level lay up to 0.18 above it. The small cell also mixes the valleys, so the conduction edge can lie 0.3 eV above the cell's lowest level, and is then uncertain by about 0.1.", "definition": "A barrier is the step in energy that a carrier meets in passing from the first layer into the second, as the mean of the superlattice's two interfaces. For electrons it is the second layer's conduction edge less the first's, and for holes the first layer's valence edge less the second's.", "barriers_eV": {"HSE06": {"electrons": -0.313, "holes": 0.133}, "HSE06 with spin–orbit coupling": {"electrons": -0.313, "holes": 0.19}}, "alignment_as_calculated": "of type II, with electrons in the second layer and holes in the first, whose edges lie 0.59 eV apart, though its smaller barrier is near enough to zero for the method's error to change the type", "first_layer": {"material": "Si0.15625Ge0.84375", "cell": "one special quasirandom structure of 32 atoms", "unstrained_a_by_Vegards_law_A": 5.616, "mean_strain_in_plane_percent": 0.0, "strain_along_growth_axis_percent": -0.11, "mean_tensile_stress_in_plane_GPa": 0.1, "mean_bond_lengths_A": {"Ge–Ge": 2.443, "Si–Ge": 2.404, "Si–Si": 2.367}, "band_gap_eV": {"HSE06": 0.988, "HSE06 with spin–orbit coupling": 0.903}, "HSE06_valleys_above_conduction_edge_eV": {"L": [0.0, 0.02, 0.0, 0.01], "Δ": [0.06, 0.06, 0.03], "X": [0.17, 0.19, 0.15], "Γ": [0.41]}, "splitting_of_top_two_valence_bands_from_its_parents_under_this_strain_eV": 0.0, "small_cells_own_highest_level_above_the_valence_edge_eV": 0.002, "structure_before_relaxing": {"cell_A": [[7.942, 0.0, 0.0], [0.0, 7.942, 0.0], [0.0, 0.0, 11.232]], "symbols": ["Si", "Ge", "Ge", "Ge", "Si", "Ge", "Ge", "Ge", "Ge", "Ge", "Ge", "Ge", "Si", "Ge", "Ge", "Ge", "Ge", "Ge", "Si", "Si", "Ge", "Ge", "Ge", "Ge", "Ge", "Ge", "Ge", "Ge", "Ge", "Ge", "Ge", "Ge"], "positions_A": [[0.0, 0.0, 0.702], [1.986, 0.0, 2.106], [1.986, 1.986, 3.51], [0.0, 1.986, 4.914], [0.0, 0.0, 6.318], [1.986, 0.0, 7.722], [1.986, 1.986, 9.126], [0.0, 1.986, 10.53], [0.0, 3.971, 0.702], [1.986, 3.971, 2.106], [1.986, 5.957, 3.51], [0.0, 5.957, 4.914], [0.0, 3.971, 6.318], [1.986, 3.971, 7.722], [1.986, 5.957, 9.126], [0.0, 5.957, 10.53], [3.971, 0.0, 0.702], [5.957, 0.0, 2.106], [5.957, 1.986, 3.51], [3.971, 1.986, 4.914], [3.971, 0.0, 6.318], [5.957, 0.0, 7.722], [5.957, 1.986, 9.126], [3.971, 1.986, 10.53], [3.971, 3.971, 0.702], [5.957, 3.971, 2.106], [5.957, 5.957, 3.51], [3.971, 5.957, 4.914], [3.971, 3.971, 6.318], [5.957, 3.971, 7.722], [5.957, 5.957, 9.126], [3.971, 5.957, 10.53]]}, "structure_after_relaxing": {"cell_A": [[7.942, 0.0, 0.0], [0.0, 7.942, 0.0], [0.0, 0.0, 11.219]], "symbols": ["Si", "Ge", "Ge", "Ge", "Si", "Ge", "Ge", "Ge", "Ge", "Ge", "Ge", "Ge", "Si", "Ge", "Ge", "Ge", "Ge", "Ge", "Si", "Si", "Ge", "Ge", "Ge", "Ge", "Ge", "Ge", "Ge", "Ge", "Ge", "Ge", "Ge", "Ge"], "positions_A": [[-0.005, 0.008, 0.715], [1.958, 0.006, 2.093], [2.001, 1.981, 3.535], [-0.027, 1.986, 4.931], [-0.003, 0.005, 6.304], [1.962, 0.008, 7.678], [1.972, 1.981, 9.109], [-0.0, 1.957, 10.542], [-0.006, 3.962, 0.714], [1.985, 3.966, 2.116], [1.972, 5.961, 3.511], [-0.001, 5.957, 4.955], [-0.003, 3.966, 6.305], [1.958, 3.963, 7.685], [1.976, 5.961, 9.103], [-0.005, 5.984, 10.548], [3.975, 0.004, 0.707], [5.983, 0.032, 2.117], [5.943, 1.981, 3.534], [3.997, 1.981, 4.881], [3.976, 0.031, 6.282], [5.981, 0.004, 7.684], [5.97, 1.981, 9.109], [3.971, 1.985, 10.504], [3.975, 3.967, 0.706], [5.956, 3.94, 2.14], [5.969, 5.961, 3.512], [3.971, 5.961, 4.901], [3.976, 3.941, 6.282], [5.986, 3.967, 7.691], [5.966, 5.961, 9.103], [3.975, 5.957, 10.51]]}}, "second_layer": {"material": "Si0.46875Ge0.53125", "cell": "one special quasirandom structure of 32 atoms", "unstrained_a_by_Vegards_law_A": 5.548, "mean_strain_in_plane_percent": 1.23, "strain_along_growth_axis_percent": -1.17, "mean_tensile_stress_in_plane_GPa": 2.1, "mean_bond_lengths_A": {"Ge–Ge": 2.452, "Si–Ge": 2.409, "Si–Si": 2.373}, "band_gap_eV": {"HSE06": 0.808, "HSE06 with spin–orbit coupling": 0.779}, "HSE06_valleys_above_conduction_edge_eV": {"Δ": [0.25, 0.25, 0.0], "X": [0.37, 0.36, 0.14], "L": [0.44, 0.44, 0.44, 0.46], "Γ": [1.33]}, "splitting_of_top_two_valence_bands_from_its_parents_under_this_strain_eV": 0.128, "small_cells_own_highest_level_above_the_valence_edge_eV": -0.002, "structure_before_relaxing": {"cell_A": [[7.942, 0.0, 0.0], [0.0, 7.942, 0.0], [0.0, 0.0, 10.97]], "symbols": ["Ge", "Ge", "Ge", "Ge", "Si", "Si", "Si", "Ge", "Ge", "Si", "Ge", "Ge", "Si", "Ge", "Ge", "Ge", "Ge", "Si", "Si", "Si", "Si", "Ge", "Si", "Si", "Ge", "Ge", "Ge", "Si", "Si", "Si", "Ge", "Si"], "positions_A": [[0.0, 0.0, 0.686], [1.986, 0.0, 2.057], [1.986, 1.986, 3.428], [0.0, 1.986, 4.799], [0.0, 0.0, 6.17], [1.986, 0.0, 7.542], [1.986, 1.986, 8.913], [0.0, 1.986, 10.284], [0.0, 3.971, 0.686], [1.986, 3.971, 2.057], [1.986, 5.957, 3.428], [0.0, 5.957, 4.799], [0.0, 3.971, 6.17], [1.986, 3.971, 7.542], [1.986, 5.957, 8.913], [0.0, 5.957, 10.284], [3.971, 0.0, 0.686], [5.957, 0.0, 2.057], [5.957, 1.986, 3.428], [3.971, 1.986, 4.799], [3.971, 0.0, 6.17], [5.957, 0.0, 7.542], [5.957, 1.986, 8.913], [3.971, 1.986, 10.284], [3.971, 3.971, 0.686], [5.957, 3.971, 2.057], [5.957, 5.957, 3.428], [3.971, 5.957, 4.799], [3.971, 3.971, 6.17], [5.957, 3.971, 7.542], [5.957, 5.957, 8.913], [3.971, 5.957, 10.284]]}, "structure_after_relaxing": {"cell_A": [[7.942, 0.0, 0.0], [0.0, 7.942, 0.0], [0.0, 0.0, 10.966]], "symbols": ["Ge", "Ge", "Ge", "Ge", "Si", "Si", "Si", "Ge", "Ge", "Si", "Ge", "Ge", "Si", "Ge", "Ge", "Ge", "Ge", "Si", "Si", "Si", "Si", "Ge", "Si", "Si", "Ge", "Ge", "Ge", "Si", "Si", "Si", "Ge", "Si"], "positions_A": [[-0.034, 0.014, 0.71], [2.002, 0.004, 2.062], [2.016, 2.016, 3.449], [-0.028, 1.985, 4.818], [0.024, 0.012, 6.201], [2.001, 0.031, 7.512], [2.016, 1.957, 8.886], [0.0, 1.986, 10.225], [0.026, 3.958, 0.709], [2.002, 3.966, 2.062], [2.016, 5.925, 3.45], [-0.001, 5.956, 4.855], [-0.032, 3.958, 6.201], [2.001, 3.94, 7.512], [2.017, 5.988, 8.888], [-0.004, 5.957, 10.278], [4.006, 0.012, 0.65], [5.939, 0.03, 2.082], [5.926, 1.957, 3.448], [3.996, 1.985, 4.817], [3.947, 0.011, 6.147], [5.942, 0.026, 7.518], [5.926, 2.014, 8.887], [3.971, 1.986, 10.226], [3.943, 3.96, 0.65], [5.939, 3.941, 2.083], [5.926, 5.988, 3.45], [3.972, 5.956, 4.849], [4.005, 3.959, 6.147], [5.942, 3.944, 7.519], [5.925, 5.926, 8.889], [3.975, 5.957, 10.275]]}}, "superlattice_before_relaxing": {"cell_A": [[7.942, 0.0, 0.0], [0.0, 7.942, 0.0], [0.0, 0.0, 33.278]], "symbols": ["Si", "Ge", "Ge", "Ge", "Si", "Ge", "Ge", "Ge", "Ge", "Ge", "Ge", "Ge", "Si", "Ge", "Ge", "Ge", "Ge", "Ge", "Si", "Si", "Ge", "Ge", "Ge", "Ge", "Ge", "Ge", "Ge", "Ge", "Ge", "Ge", "Ge", "Ge", "Si", "Ge", "Ge", "Ge", "Ge", "Ge", "Ge", "Ge", "Ge", "Ge", "Si", "Si", "Ge", "Ge", "Ge", "Ge", "Ge", "Ge", "Ge", "Ge", "Si", "Si", "Si", "Ge", "Ge", "Si", "Ge", "Ge", "Si", "Ge", "Ge", "Ge", "Ge", "Si", "Si", "Si", "Si", "Ge", "Si", "Si", "Ge", "Ge", "Ge", "Si", "Si", "Si", "Ge", "Si", "Ge", "Ge", "Ge", "Ge", "Ge", "Si", "Ge", "Ge", "Ge", "Si", "Si", "Si", "Ge", "Ge", "Ge", "Si"], "positions_A": [[7.937, 0.008, 0.715], [1.958, 0.006, 2.093], [2.001, 1.981, 3.535], [7.915, 1.986, 4.931], [7.939, 0.005, 6.304], [1.962, 0.008, 7.678], [1.972, 1.981, 9.109], [7.942, 1.957, 10.542], [7.937, 3.962, 0.714], [1.985, 3.966, 2.116], [1.972, 5.961, 3.511], [7.942, 5.957, 4.955], [7.939, 3.966, 6.305], [1.958, 3.963, 7.685], [1.976, 5.961, 9.103], [7.937, 5.984, 10.548], [3.975, 0.004, 0.707], [5.983, 0.032, 2.117], [5.943, 1.981, 3.534], [3.997, 1.981, 4.881], [3.976, 0.031, 6.282], [5.981, 0.004, 7.684], [5.97, 1.981, 9.109], [3.971, 1.985, 10.504], [3.975, 3.967, 0.706], [5.956, 3.94, 2.14], [5.969, 5.961, 3.512], [3.971, 5.961, 4.901], [3.976, 3.941, 6.282], [5.986, 3.967, 7.691], [5.966, 5.961, 9.103], [3.975, 5.957, 10.51], [7.937, 0.008, 11.935], [1.958, 0.006, 13.313], [2.001, 1.981, 14.754], [7.915, 1.986, 16.15], [7.937, 3.962, 11.934], [1.985, 3.966, 13.335], [1.972, 5.961, 14.731], [7.942, 5.957, 16.174], [3.975, 0.004, 11.926], [5.983, 0.032, 13.336], [5.943, 1.981, 14.753], [3.997, 1.981, 16.101], [3.975, 3.967, 11.926], [5.956, 3.94, 13.359], [5.969, 5.961, 14.731], [3.971, 5.961, 16.121], [7.908, 0.014, 17.539], [2.002, 0.004, 18.891], [2.016, 2.016, 20.278], [7.915, 1.985, 21.647], [0.024, 0.012, 23.03], [2.001, 0.031, 24.341], [2.016, 1.957, 25.716], [0.0, 1.986, 27.054], [0.026, 3.958, 17.539], [2.002, 3.966, 18.891], [2.016, 5.925, 20.28], [7.942, 5.956, 21.685], [7.91, 3.958, 23.03], [2.001, 3.94, 24.341], [2.017, 5.988, 25.717], [7.938, 5.957, 27.107], [4.006, 0.012, 17.479], [5.939, 0.03, 18.912], [5.926, 1.957, 20.277], [3.996, 1.985, 21.646], [3.947, 0.011, 22.976], [5.942, 0.026, 24.347], [5.926, 2.014, 25.716], [3.971, 1.986, 27.056], [3.943, 3.96, 17.479], [5.939, 3.941, 18.912], [5.926, 5.988, 20.279], [3.972, 5.956, 21.678], [4.005, 3.959, 22.976], [5.942, 3.944, 24.348], [5.925, 5.926, 25.718], [3.975, 5.957, 27.105], [7.908, 0.014, 28.505], [2.002, 0.004, 29.857], [2.016, 2.016, 31.244], [7.915, 1.985, 32.613], [0.026, 3.958, 28.505], [2.002, 3.966, 29.857], [2.016, 5.925, 31.246], [7.942, 5.956, 32.651], [4.006, 0.012, 28.445], [5.939, 0.03, 29.878], [5.926, 1.957, 31.243], [3.996, 1.985, 32.612], [3.943, 3.96, 28.445], [5.939, 3.941, 29.878], [5.926, 5.988, 31.245], [3.972, 5.956, 32.644]]}, "superlattice_after_relaxing": {"cell_A": [[7.942, 0.0, 0.0], [0.0, 7.942, 0.0], [0.0, 0.0, 33.278]], "symbols": ["Si", "Ge", "Ge", "Ge", "Si", "Ge", "Ge", "Ge", "Ge", "Ge", "Ge", "Ge", "Si", "Ge", "Ge", "Ge", "Ge", "Ge", "Si", "Si", "Ge", "Ge", "Ge", "Ge", "Ge", "Ge", "Ge", "Ge", "Ge", "Ge", "Ge", "Ge", "Si", "Ge", "Ge", "Ge", "Ge", "Ge", "Ge", "Ge", "Ge", "Ge", "Si", "Si", "Ge", "Ge", "Ge", "Ge", "Ge", "Ge", "Ge", "Ge", "Si", "Si", "Si", "Ge", "Ge", "Si", "Ge", "Ge", "Si", "Ge", "Ge", "Ge", "Ge", "Si", "Si", "Si", "Si", "Ge", "Si", "Si", "Ge", "Ge", "Ge", "Si", "Si", "Si", "Ge", "Si", "Ge", "Ge", "Ge", "Ge", "Ge", "Si", "Ge", "Ge", "Ge", "Si", "Si", "Si", "Ge", "Ge", "Ge", "Si"], "positions_A": [[7.938, 0.014, 0.731], [1.963, 0.012, 2.096], [2.005, 1.981, 3.54], [7.916, 1.985, 4.931], [7.941, 0.004, 6.301], [1.961, 0.008, 7.675], [1.971, 1.981, 9.105], [7.942, 1.957, 10.539], [7.926, 3.954, 0.732], [1.992, 3.958, 2.112], [1.974, 5.96, 3.505], [7.944, 5.956, 4.952], [7.94, 3.966, 6.302], [1.957, 3.963, 7.682], [1.975, 5.962, 9.099], [7.938, 5.984, 10.544], [3.976, 0.007, 0.697], [5.979, 0.033, 2.122], [5.94, 1.978, 3.541], [3.998, 1.981, 4.885], [3.976, 0.03, 6.281], [5.983, 0.003, 7.68], [5.972, 1.982, 9.104], [3.971, 1.985, 10.497], [3.988, 3.962, 0.695], [5.95, 3.938, 2.156], [5.968, 5.963, 3.516], [3.97, 5.961, 4.901], [3.977, 3.941, 6.282], [5.988, 3.968, 7.688], [5.968, 5.961, 9.099], [3.975, 5.957, 10.502], [7.936, 0.007, 11.93], [1.96, 0.005, 13.299], [2.008, 1.974, 14.741], [7.914, 1.986, 16.116], [7.939, 3.963, 11.93], [1.988, 3.967, 13.333], [1.977, 5.969, 14.726], [7.935, 5.958, 16.151], [3.976, 0.004, 11.916], [5.981, 0.033, 13.329], [5.936, 1.986, 14.739], [3.998, 1.98, 16.094], [3.974, 3.968, 11.917], [5.953, 3.94, 13.346], [5.965, 5.957, 14.717], [3.977, 5.964, 16.121], [7.908, 0.012, 17.557], [2.001, 0.009, 18.911], [2.015, 2.019, 20.295], [7.915, 1.985, 21.663], [0.026, 0.011, 23.038], [2.001, 0.031, 24.346], [2.015, 1.957, 25.715], [0.0, 1.987, 27.052], [0.016, 3.961, 17.555], [2.002, 3.962, 18.898], [2.018, 5.924, 20.288], [7.944, 5.956, 21.695], [7.911, 3.959, 23.039], [2.001, 3.94, 24.345], [2.016, 5.988, 25.718], [7.937, 5.957, 27.106], [4.007, 0.035, 17.508], [5.941, 0.029, 18.935], [5.927, 1.956, 20.297], [3.996, 1.985, 21.658], [3.945, 0.011, 22.984], [5.941, 0.026, 24.351], [5.926, 2.015, 25.716], [3.97, 1.988, 27.052], [3.955, 3.938, 17.497], [5.938, 3.943, 18.94], [5.924, 5.989, 20.3], [3.97, 5.956, 21.69], [4.004, 3.96, 22.984], [5.942, 3.945, 24.35], [5.925, 5.925, 25.718], [3.974, 5.956, 27.101], [7.906, 0.015, 28.5], [2.003, 0.004, 29.844], [2.018, 2.006, 31.239], [7.914, 1.957, 32.6], [0.028, 3.958, 28.503], [2.0, 3.966, 29.861], [2.016, 5.935, 31.243], [7.935, 5.982, 32.64], [4.006, 0.012, 28.437], [5.936, 0.031, 29.871], [5.923, 1.957, 31.236], [3.997, 1.983, 32.6], [3.94, 3.96, 28.444], [5.939, 3.94, 29.871], [5.926, 5.987, 31.232], [3.979, 5.957, 32.626]]}, "run_times": ["r²SCAN+rVV10 relaxation of a strained layer in VASP, 2 runs (32 atoms): 1,002 to 1,897 s each on 16 vCPUs (AMD EPYC, Intel Xeon).", "r²SCAN and HSE06 levels of a strained layer in VASP, 2 runs (32 atoms): 2,260 to 3,239 s each on 16 vCPUs (AMD EPYC).", "r²SCAN levels of a strained layer, without and with spin–orbit coupling, in VASP, 2 runs (32 atoms): 525 to 718 s each on 16 vCPUs (AMD EPYC, Intel Xeon).", "r²SCAN relaxation of the superlattice in VASP (96 atoms): 643 s on 60 vCPUs (AMD EPYC)."]}